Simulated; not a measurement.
{"formula": "Cr3S4", "space_group": "C2/m", "property": "electric field gradients and quadrupole couplings", "method": {"name": "r²SCAN", "program": "dft", "known_error": "In our tests on 74 crystals, none a known magnet or with a U, 83 quadrupole couplings lay typically 10% from the measured ones, but small ones can be far off, and in four salts with nearly degenerate d orbitals Fe's Mössbauer splittings were mostly 1.6 to 3 times too large."}, "notes": ["The gradients are for atoms at rest. Vzz is the tensor's principal value of largest size. A coupling is the size of eQVzz/h, for the isotope's tabulated quadrupole moment Q (Stone, IAEA, INDC(NDS)-0833, 2021). A site's number counts its element's sites in the structure's order.", "The gradients are those of the magnetic state, whose order, uneven filling of the orbitals or slight distortion can give a site a gradient or an asymmetry that the structure's symmetry forbids. Where it makes a site's atoms differ, the largest is given. An NQR line leaves out the hyperfine field of that order, which would split it.", "The remaining notes are on the crystal's structure and ground state.", "Without a U, r²SCAN can turn an insulating sulfide or selenide with moments into a metal, as r²SCAN did GaV₄S₈ in our tests, though most such metals had no gap in HSE06 either.", "r²SCAN can give a metal moments that are too large, or that the real one lacks, and can choose the wrong order.", "r²SCAN's large moments on Cr made several metals' volumes over 5% too large in our tests."], "caution": "Some of these results are doubtful; see the notes after them.", "values": {"sites": {"Cr1": {"Vzz_1e21_V_per_m2": -2.5, "asymmetry": 0.71, "isotope": "53Cr", "quadrupole_coupling_size_MHz": 9.05, "highest_NQR_line_MHz": 4.89}, "Cr2": {"Vzz_1e21_V_per_m2": -0.32, "asymmetry": 0.56, "isotope": "53Cr", "quadrupole_coupling_size_MHz": 1.15, "highest_NQR_line_MHz": 0.606}, "S1": {"Vzz_1e21_V_per_m2": 2.04, "asymmetry": 0.81, "Vzz_axis": "towards a neighbouring Cr", "isotope": "33S", "quadrupole_coupling_size_MHz": 3.42, "highest_NQR_line_MHz": 1.89}, "S2": {"Vzz_1e21_V_per_m2": -2.51, "asymmetry": 0.18, "Vzz_axis": "at 58° to its shortest bond (to Cr)", "isotope": "33S", "quadrupole_coupling_size_MHz": 4.21, "highest_NQR_line_MHz": 2.12}}}, "structure": {"cell": {"a": 12.665, "b": 3.47, "c": 5.966, "beta": 116.75}, "sites": [["Cr", "2a", 0, 0, 0], ["Cr", "4i", 0.2588, 0, 0.2794], ["S", "4i", 0.1242, 0, 0.4558], ["S", "4i", 0.3628, 0, 0.0196]], "relaxed_in": "r²SCAN", "starting_structure": "a calculated one from the Materials Project"}, "ground_state": {"method": "r²SCAN", "program": "dft", "energy_above_hull_meV_per_atom": 0, "magnetic_order": "antiferromagnetic"}, "notes_on_the_results": {"notes": ["By Löwdin's projections, S1's p orbital along the axis of Vzz holds 1.53 electrons, and the two across it 1.57 each on average; S2's p orbital along the axis of Vzz holds 1.61 electrons, and the two across it 1.57 each on average. These counts move charge from anions to cations, so they compare only between sites with like neighbours, and to about 0.03 electron. So small an imbalance says little about the gradient.", "At Cr1 and Cr2, a coarser mesh of k-points may change the gradient by up to a quarter, or by 0.04 × 10²¹ V/m² where it is small.", "Where the asymmetry is near 1, Vzz's sign and axis say little.", "The remaining notes are on the crystal's structure and ground state.", "Against the structure on which the magnetic orders were first compared, the lowest one's relaxation strains the crystal by up to 1.9% and shifts atoms by up to 0.07 Å."]}, "run_times": {"this_property": ["r²SCAN single point with electric field gradients, 2 runs (14 atoms, spin-polarised): 30 s (432 k-points) and 47 s (900 k-points) on 16 vCPUs (AMD EPYC).", "r²SCAN single point (14 atoms, 384 k-points, spin-polarised): 29 s on 16 vCPUs (Intel Xeon).", "Together these used 28 vCPU-minutes."]}}